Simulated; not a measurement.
{"formula": "NaIn2MoF8", "space_group": "C2/m", "property": "electric field gradients and quadrupole couplings", "method": {"name": "r²SCAN+U (U = 2.7 eV on Mo)", "program": "dft", "known_error": "In our tests on 74 crystals, none a known magnet or with a U, 83 quadrupole couplings lay typically 10% from the measured ones, but small ones can be far off, and in four salts with nearly degenerate d orbitals Fe's Mössbauer splittings were mostly 1.6 to 3 times too large."}, "notes": ["The gradients are for atoms at rest. Vzz is the tensor's principal value of largest size. A coupling is the size of eQVzz/h, for the isotope's tabulated quadrupole moment Q (Stone, IAEA, INDC(NDS)-0833, 2021). A site's number counts its element's sites in the structure's order.", "Spin–orbit coupling is left out, which can move the gradients at and beside In. In our tests it moved some heavy elements' by next to nothing, and Bi's in Bi₂Se₃ by over half.", "The gradients are those of the magnetic state, whose order, uneven filling of the orbitals or slight distortion can give a site a gradient or an asymmetry that the structure's symmetry forbids. Where it makes a site's atoms differ, the largest is given. An NQR line leaves out the hyperfine field of that order, which would split it.", "The remaining notes are on the crystal's structure and ground state.", "The gap in r²SCAN+U may be too narrow, but a U on Mo or W can also open a gap in a crystal that is really a metal.", "r²SCAN+U can choose the wrong magnetic order, or give one to a crystal that really has none."], "caution": "The crystal's structure or ground state is in some doubt; see the notes after the results.", "structure": {"cell": {"a": 8.569, "b": 7.299, "c": 6.028, "beta": 92.34}, "sites": [["Na", "2a", 0, 0, 0], ["In", "4i", 0.4483, 0, 0.2787], ["Mo", "2c", 0, 0, 0.5], ["F", "4i", 0.1936, 0, 0.3106], ["F", "4i", 0.3592, 0, 0.9464], ["F", "8j", 0.0748, 0.1939, 0.7325]], "relaxed_in": "r²SCAN+U (U = 2.7 eV on Mo)", "starting_structure": "a calculated one from the Alexandria database"}, "values": {"sites": {"Na": {"Vzz_1e21_V_per_m2": 0.91, "asymmetry": 0.54, "isotope": "23Na", "quadrupole_coupling_size_MHz": 2.3, "highest_NQR_line_MHz": 1.21}, "In": {"Vzz_1e21_V_per_m2": -20.2, "asymmetry": 0.16, "Vzz_axis": "towards a neighbouring F", "isotope": "115In", "quadrupole_coupling_size_MHz": 377, "highest_NQR_line_MHz": 62.8}, "Mo": {"Vzz_1e21_V_per_m2": -2.9, "asymmetry": 0.35, "isotope": "95Mo", "quadrupole_coupling_size_MHz": 1.54, "highest_NQR_line_MHz": 0.453}, "F1": {"Vzz_1e21_V_per_m2": 10.3, "asymmetry": 0.26}, "F2": {"Vzz_1e21_V_per_m2": 8.01, "asymmetry": 0.53}, "F3": {"Vzz_1e21_V_per_m2": 8.79, "asymmetry": 0.41}}}, "ground_state": {"method": "r²SCAN+U", "program": "dft", "energy_above_hull_meV_per_atom": 24, "magnetic_order": "ferromagnetic", "kind_of_order_is_decided_in_this_method": false}, "notes_on_the_results": {"notes": ["By Löwdin's projections, In's p orbital along the axis of Vzz holds 0.54 electrons, and the two across it 0.27 each on average. These counts move charge from anions to cations, so they compare only between sites with like neighbours, and to about 0.03 electron. In our tests such counts followed large changes of a gradient, but not always those of about 10%.", "The remaining notes are on the crystal's structure and ground state.", "The lowest calculated mixture of competing phases rests on the fitted energy of Mo, with which that metal's compounds are usually off by 0.1 eV for each of its atoms, and seldom by over 0.3. Alloys and other metal-rich compounds of Mo are left out in r²SCAN+U, and one of them might lower the mixture.", "The magnetic order is undecided, since the lowest states are too close to rank with confidence.", "The gap depends on the order: in r²SCAN+U and on the same k-points, another state, with opposed spins and no net moment, has a gap that is 0.05 eV wider."]}, "run_times": {"this_property": ["r²SCAN+U single point with electric field gradients (12 atoms, 200 k-points, spin-polarised): 29 s on 16 vCPUs (Intel Xeon).", "r²SCAN+U single point (12 atoms, 200 k-points, spin-polarised): 25 s on 16 vCPUs (Intel Xeon).", "Together these used 14 vCPU-minutes."]}}